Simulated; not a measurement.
{"formula": "AgRuF6", "space_group": "R-3", "property": "lattice thermal conductivity", "of": {"temperature_K": 600}, "method": {"name": "the phonons' Boltzmann equation with three-phonon, four-phonon and isotope scattering but none by spins, and wave-like tunnelling between branches, on forces from r²SCAN", "program": "The DFT code, phono3py 4.13 and FourPhonon 1.3, with our own scripts for the force constants", "known_error": "In our tests near 300 K, some in PBEsol, crystals that were too anharmonic for this method or had imaginary modes came out at 0.3 to 4 times the measured value."}, "notes": ["The crystal is taken as perfectly ordered, and any mixing of its elements on one kind of site, as in a solid solution, would usually lower the conductivity, and greatly if their masses differ widely.", "Wavevectors q are in the reciprocal axes of the conventional cell.", "The remaining notes are on the crystal's structure and ground state.", "r²SCAN can choose the wrong magnetic order, or give one to a crystal that really has none."], "caution": "Some of these results are doubtful; see the notes after them.", "values": {"conductivity_W_per_m_K": null}, "structure": {"cell": {"a": 5.192, "c": 15.069}, "sites": [["Ag", "3a", 0, 0, 0], ["Ru", "3b", 0, 0, 0.5], ["F", "18f", 0.0174, 0.3022, 0.4274]], "relaxed_in": "r²SCAN", "starting_structure": "a calculated one from the Alexandria database"}, "ground_state": {"method": "r²SCAN", "program": "dft", "energy_above_hull_meV_per_atom": 0, "magnetic_order": "antiferromagnetic"}, "notes_on_the_results": {"notes": ["The conductivity isn't settled, since at 600 K the calculated widths of its phonons are on average 40.7% of their frequencies, counting none as over 100%, and we trust this perturbation theory only up to 8%. Without four-phonon scattering, whose calculated rates are unsure once they are so high, the mean width would be 12.0%. The fitted force constants give no imaginary phonon.", "The solution itself came to 0.84 W/(m K), as a mean over directions. That and the figures below may be far off, and count as no values. In our tests, crystals that were too anharmonic mostly came out at 0.4 to 0.9 times their measured conductivities, but CuI at 4 times. The force constants were fitted to the forces in 84 randomly displaced supercells, with Born charges found by perturbation theory with PBEsol+U, on the crystal as relaxed in that, with a U of 3.5 eV on Ru.", "By direction, the solution came to 0.82 W/(m K) in the plane of a and b, and 0.88 along c.", "The forces are those of the antiferromagnetic state that was calculated, at 0 K. Its spins then have less symmetry than the crystal, so the fit averages the force constants over their domains, and misses the harmonic forces by 0.9%. Heat that the spins carry is left out, and so is their scattering of phonons. That scattering would lower the lattice's part, above all where the spins are disordered. In our test at 300 K, MnF₂, MnO and MnTe, and NiO and Fe₂O₃ with a U, came out at 0.7 to 1.4 times their measured conductivities, but Cr₂O₃ at 3.4 times.", "The heat capacity is 2.68 MJ/(m³ K). In displacements as large as classical thermal motion's, the cubic forces are 27% of the harmonic ones. The strongest bonds set that figure, which says little of a loosely held atom. Over all the modes, most of which carry little heat, the phonons' widths are on average 40.7% of their frequencies, and would be 12.0% without four-phonon scattering. Four-phonon collisions make 63% of the scattering of those that carry the heat.", "Half of the heat is carried by phonons below 21 cm⁻¹, and nine tenths below 223, in a spectrum that reaches 671 and whose widest gap runs from 297 to 548. Half is carried by free paths of over 1.8 nm, in modes that hold 0.58% of the heat capacity. Half is carried by phonons that are faster than 2.0 km/s, and half by those that live longer than 0.93 ps. These medians follow whichever modes still carry the heat, so more scattering can raise them.", "By frequency, in steps of 100 cm⁻¹ from zero, the shares of the heat are 85, 4, 6, 0, 0 and 1%, with 4% above 600. By branch, counted from the lowest at each wavevector, the first 6 carry 32, 30, 17, 2, 2 and 3%, and the other 18 together 15%.", "These are the 8 modes with the largest shares of the heat on this mesh of 1,089 wavevectors, each with its number of equivalent wavevectors, its frequency, speed and lifetime, and their joint share: branch 2 at q = (1/11, 0, 0), ×6, 12 cm⁻¹, 2.8 km/s, 3.6 ps, 7.5%; branch 1 at q = (1/11, 0, 0), ×6, 6 cm⁻¹, 2.3 km/s, 4.9 ps, 6.8%; branch 3 at q = (1/11, 0, 0), ×6, 17 cm⁻¹, 2.9 km/s, 2.5 ps, 5.5%; branch 3 at q = (0, 0, 1/3), ×2, 18 cm⁻¹, 2.3 km/s, 4.4 ps, 2.7%; branch 2 at q = (1/11, 0, 1/3), ×6, 19 cm⁻¹, 2.6 km/s, 1.5 ps, 2.5%; branch 2 at q = (0, 1/11, 1/3), ×6, 12 cm⁻¹, 1.9 km/s, 2.6 ps, 2.5%; branch 1 at q = (1/11, 1/11, 1/3), ×6, 19 cm⁻¹, 2.2 km/s, 2.1 ps, 2.2%; branch 1 at q = (1/11, 1/11, 0), ×6, 10 cm⁻¹, 2.0 km/s, 2.2 ps, 1.9%. The modes nearest Γ also stand for the longer waves that the mesh misses, so their shares, and those of the lowest frequencies, depend on the mesh. The four-phonon rates are sampled at random, so the lifetime and share of a mode that is scattered mostly that way can be far off.", "It would be 46% higher without four-phonon scattering, the same with one isotope of each element, and the same by relaxation times. Tunnelling between modes gives 86% of it, or 0.72 W/(m K), which is left out of the shares of the heat above. Our own correction for the longest sound waves, which phono3py's mesh samples poorly, gives 2% of the conductivity. In grains of 100 nm, whose walls scatter every phonon, it is 0.83 W/(m K), or 99% as much. That includes 0.72 W/(m K) of tunnelling, which was calculated again with the walls' scattering added to the modes' widths. Of the heat in those grains, tunnelling aside, half is carried below 22 cm⁻¹ and nine tenths below 228, and the lowest three branches carry 78%. With tunnelling, the conductivity within such a grain is 0.81 W/(m K) along a, 0.81 along b and 0.87 along c. Tunnelling isn't calculated again for the mean values without four-phonon scattering and with one isotope of each element, but is held at 0.72 W/(m K).", "By the fitted force constants, the lowest optical mode at Γ is 84 cm⁻¹, with 100% of its kinetic energy on F; and the lowest mode of the waves that double the cell, at q = (0, 1/2, 1), is 26 cm⁻¹, moving the atoms mostly perpendicular to c, with 40% of its kinetic energy on Ag, 30% on F and 29% on Ru. Under 40 cm⁻¹ the fit can be off by tens of cm⁻¹, and can hide a weak instability. A mode can be low because its atoms are heavy, so these shares needn't show which atom is held most loosely.", "At 600 K its phonons are strongly damped. Heat then also shifts their frequencies, which is left out, and can change the value by a third or more.", "A separate calculation of its harmonic spectrum, by frozen waves, found no imaginary mode at its own wavevectors.", "The remaining notes are on the crystal's structure and ground state.", "Without a U, the gap in r²SCAN of a compound with moments on an open d shell can be several times too narrow.", "The ground state leaves out spin–orbit coupling, which is strong on Ru, and can change or remove the moments, and with them the order and any gap."]}, "run_times": {"this_property": ["Drawing of randomly displaced supercells: 1 s on 4 vCPUs (AMD EPYC).", "r²SCAN single point, 88 runs (spin-polarised): from 12 s (48 atoms, 2×2×2 k-mesh) to 46 s (80 atoms, 12 k-points) on 16 vCPUs (AMD EPYC), summing to 41 min.", "PBEsol+U single point (16 atoms, 48 k-points, spin-polarised): 21 s on 4 vCPUs (AMD EPYC).", "PBEsol+U single point, 2 runs (16 atoms, spin-polarised): 20 s (168 k-points) and 22 s (192 k-points) on 16 vCPUs (AMD EPYC).", "PBEsol+U relaxation (16 atoms, 90 k-points, spin-polarised, 6 steps): 26 s on 16 vCPUs (AMD EPYC).", "PBEsol+U single point with band energies, 2 runs (16 atoms, 168 k-points, spin-polarised): 19 s (bands at 36 k-points) and 34 s (bands at 274 k-points) on 16 vCPUs (AMD EPYC).", "PBEsol+U DFPT permittivity and Born charges with their ground state (16 atoms, 108 k-points, further k-points of its own for the field's response, spin-polarised): 81 s on 16 vCPUs (AMD EPYC).", "phono3py and FourPhonon, phonon Boltzmann transport with three-phonon scattering and randomly sampled four-phonon processes, after a fit of force constants to given forces (8 atoms, 1,089 three-phonon q-points): 3.4 min on 16 vCPUs (AMD EPYC).", "Together these used 13 vCPU-hours."]}}